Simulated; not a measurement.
{"formula": "La6SnP4", "space_group": "Cmcm", "property": "electric field gradients and quadrupole couplings", "method": {"name": "r²SCAN+rVV10", "program": "dft", "known_error": "In our tests on 74 crystals, none a known magnet or with a U, 83 quadrupole couplings lay typically 10% from the measured ones, but small ones can be far off, and in four salts with nearly degenerate d orbitals Fe's Mössbauer splittings were mostly 1.6 to 3 times too large."}, "notes": ["The gradients are for atoms at rest. Vzz is the tensor's principal value of largest size. A coupling is the size of eQVzz/h, for the isotope's tabulated quadrupole moment Q (Stone, IAEA, INDC(NDS)-0833, 2021). A site's number counts its element's sites in the structure's order.", "Spin–orbit coupling is left out, which can move the gradients at and beside Sn. In our tests it moved some heavy elements' by next to nothing, and Bi's in Bi₂Se₃ by over half.", "The gradients are those of the magnetic state, whose order, uneven filling of the orbitals or slight distortion can give a site a gradient or an asymmetry that the structure's symmetry forbids. Where it makes a site's atoms differ, the largest is given. An NQR line leaves out the hyperfine field of that order, which would split it.", "The remaining notes are on the crystal's structure and ground state.", "r²SCAN+rVV10 can give a metal moments that are too large, or that the real one lacks, and can choose the wrong order."], "caution": "Some of these results are doubtful; see the notes after them.", "structure": {"cell": {"a": 4.307, "b": 14.048, "c": 21.86}, "sites": [["La", "4a", 0, 0, 0], ["La", "4c", 0, 0.1648, 0.25], ["La", "8f", 0, 0.2737, 0.5818], ["La", "8f", 0, 0.4572, 0.1595], ["Sn", "4c", 0, 0.8371, 0.25], ["P", "8f", 0, 0.0908, 0.1245], ["P", "8f", 0, 0.3621, 0.0416]], "relaxed_in": "r²SCAN+rVV10", "starting_structure": "a calculated one from the Alexandria database"}, "values": {"sites": {"La1": {"Vzz_1e21_V_per_m2": -1.76, "asymmetry": 0.37, "Vzz_axis": "at 14° to its shortest bond (to P)", "isotope": "139La", "quadrupole_coupling_size_MHz": 8.78, "highest_NQR_line_MHz": 1.86}, "La2": {"Vzz_1e21_V_per_m2": -10.1, "asymmetry": 0.05, "Vzz_axis": "along c", "isotope": "139La", "quadrupole_coupling_size_MHz": 50.5, "highest_NQR_line_MHz": 10.8}, "La3": {"Vzz_1e21_V_per_m2": 9.49, "asymmetry": 0.03, "Vzz_axis": "towards a neighbouring P", "isotope": "139La", "quadrupole_coupling_size_MHz": 47.3, "highest_NQR_line_MHz": 10.1}, "La4": {"Vzz_1e21_V_per_m2": 6.78, "asymmetry": 0.45, "Vzz_axis": "at 19° to its shortest bond (to P)", "isotope": "139La", "quadrupole_coupling_size_MHz": 33.7, "highest_NQR_line_MHz": 7.08}, "Sn": {"Vzz_1e21_V_per_m2": -2.12, "asymmetry": 0.99}, "P1": {"Vzz_1e21_V_per_m2": -0.36, "asymmetry": 0.11}, "P2": {"Vzz_1e21_V_per_m2": -0.64, "asymmetry": 0.27}}}, "ground_state": {"method": "r²SCAN+rVV10", "program": "dft", "energy_above_hull_meV_per_atom": 2, "magnetic_order": "ferromagnetic", "kind_of_order_is_decided_in_this_method": false}, "notes_on_the_results": {"notes": ["At Sn, P1 and P2, a coarser mesh of k-points may change the gradient by up to a quarter, or by 0.04 × 10²¹ V/m² where it is small.", "Where the asymmetry is near 1, Vzz's sign and axis say little.", "The remaining notes are on the crystal's structure and ground state.", "The magnetic order is undecided, since a rougher run with opposed spins, which are slight within the atomic spheres, ended near or below parallel spins and wasn't followed up."]}, "run_times": {"this_property": ["r²SCAN+rVV10 single point with electric field gradients, 2 runs (22 atoms, spin-polarised): 1.7 min (160 k-points) and 2.5 min (300 k-points) on 16 vCPUs (AMD EPYC)."]}}